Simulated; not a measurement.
{"formula": "V6O7F5", "space_group": "Pm", "property": "magnetic ground state among collinear orders", "method": {"name": "r²SCAN+U (U = 1 eV on V)", "program": "dft", "known_error": "On oxides and halides with a U in our tests, it told rightly whether a magnet has a net moment or is an antiferromagnet in 158 of 184, missed measured ordered moments by 0.3 μB on average, and gave an order to 10 of 11 that really have none. Its competing phases and elements may have used any of our builds. Put on one zero, their energies agreed within 0.13 meV per atom in nine of ten, but about one magnetic run in fifty ended in another state."}, "notes": ["The moments are spins alone, and a site's is that within a sphere whose radius is about 0.4 of its atom's shortest bond.", "A label such as V1 counts that element's sites, in the structure's order.", "The polarisation is averaged over about 0.1 eV."], "caution": "Some of these results are doubtful; see the notes after them.", "values": {"magnetic_order": "ferromagnetic", "kind_of_order_is_decided_in_this_method": true, "net_moment_μB_per_formula_unit": 11.0, "magnetisation_T": 0.66, "site_moments_μB": {"V1": 1.44, "V2": 1.38, "V3": 1.48, "V4": 1.45, "O1": -0.08, "O2": -0.07, "O3": -0.09, "O4": -0.09}, "spin_polarisation_at_fermi_level_percent": 100, "whole_band_gap_of_the_insulating_spin_eV": 4.37, "list_of_orders": [{"order": "parallel spins", "energy_meV_per_magnetic_atom": 0}, {"order": "spins opposed in none of the V2–V3 pairs at 2.96 Å, none of the V1–V4 pairs at 2.99 Å, half of the V3–V4 pairs at 3.40 Å, none of the V2–V4 pairs at 3.55 Å, half at 3.74 Å and none of the V1–V3 pairs at 3.76 Å", "energy_meV_per_magnetic_atom": 14.9}, {"order": "spins opposed in none of the V2–V3 pairs at 2.96 Å, half of the V1–V4 pairs at 2.99 Å, none of the V3–V4 pairs at 3.40 Å, none of the V2–V4 pairs at 3.55 Å, none at 3.74 Å and half of the V1–V3 pairs at 3.76 Å", "energy_meV_per_magnetic_atom": 17.8}, {"order": "spins opposed in all of the V2–V3 pairs at 2.96 Å, none of the V1–V4 pairs at 2.99 Å, none of the V3–V4 pairs at 3.40 Å, half of the V2–V4 pairs at 3.55 Å, none at 3.74 Å and all of the V1–V3 pairs at 3.76 Å", "energy_meV_per_magnetic_atom": 55}]}, "structure": {"cell": {"a": 4.601, "b": 9.134, "c": 4.605, "beta": 92.67}, "sites": [["V", "1a", 0, 0, 0], ["V", "1b", 0.4518, 0.5, 0.4853], ["V", "2c", 0.4268, 0.1767, 0.5083], ["V", "2c", 0.9608, 0.3263, 0.9787], ["O", "1a", 0.2664, 0, 0.3102], ["O", "2c", 0.1481, 0.1676, 0.7983], ["O", "2c", 0.2446, 0.3407, 0.2871], ["O", "2c", 0.6497, 0.3388, 0.6871], ["F", "1a", 0.6494, 0, 0.715], ["F", "1b", 0.1497, 0.5, 0.7879], ["F", "1b", 0.7536, 0.5, 0.1755], ["F", "2c", 0.755, 0.1648, 0.1962]], "relaxed_in": "r²SCAN+U (U = 1 eV on V)", "starting_structure": "a calculated one from the Materials Project"}, "ground_state": {"method": "r²SCAN+U", "program": "dft", "energy_above_hull_meV_per_atom": 26}, "notes_on_the_results": {"notes": ["By their coarse meshes of k-points, the list's energies can be several meV off.", "This is the lowest state found from 37 collinear starts. The list's distances and energies, per V, are from rougher runs with fewer k-points, on the structure relaxed from parallel spins. With the two compared states relaxed and with the full k-points, the best other state of short period (spins opposed in none of the V2–V3 pairs at 2.96 Å, all of V1–V4 at 2.99 Å, none of V3–V4 at 3.40 Å, none of V2–V4 at 3.55 Å, none at 3.74 Å and all of V1–V3 at 3.76 Å) lies 25 meV per V higher. An order that turns over less often, as with two layers up and two down, or unevenly, as with one spin in four, lies closer to parallel spins, at +14.0 meV per V with the full k-points, but isn't counted as the best other state. At least one more order whose period is longer than the shortest in its direction lies closer too, and isn't counted either. The list leaves out further states, from +28 up.", "The electrons with a U may settle in several states, and this is the lowest that a search found in this cell.", "It is a half-metal, with its gap in the minority spin.", "The crystal comes out as a metal with its U, which suits insulators: a U favours moments, and an order of charges or orbitals that would open a gap can be missed."]}}